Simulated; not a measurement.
{"formula": "Fe3Al2Si", "space_group": "P6_3/mmc", "property": "altermagnetism and spin splitting", "method": {"name": "r²SCAN", "program": "dft", "known_error": "Its classing of a given order agreed with a second analysis for all 137 antiferromagnets in our tests, so it is as sure as the calculated order and structure."}, "notes": ["The remaining notes are on the crystal's structure and ground state.", "r²SCAN can give a metal moments that are too large, or that the real one lacks, and can choose the wrong order."], "structure": {"cell": {"a": 4.834, "c": 7.405}, "sites": [["Fe", "6h", 0.1704, 0.3408, 0.25], ["Al", "4f", "1/3", "2/3", 0.5635], ["Si", "2a", 0, 0, 0]], "relaxed_in": "r²SCAN", "starting_structure": "a calculated one from the Alexandria database"}, "values": {"is_altermagnet": false, "largest_spin_moment_within_a_sphere_μB": 2.17}, "ground_state": {"method": "r²SCAN", "program": "dft", "energy_above_hull_meV_per_atom": 0, "magnetic_order": "antiferromagnetic"}, "notes_on_the_results": {"notes": ["In the calculated order, spins are parallel out to 2.47 Å, and opposed in all of the Fe–Fe pairs at 3.97 Å and in none at 4.19 Å. The real crystal's pattern can be another.", "It isn't an altermagnet, since an inversion takes one spin's atoms to the other's, which makes the two spins' bands the same at every k-point. None of the orders that were searched is one."]}}